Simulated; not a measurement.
{"formula": "Mg2ZnO3", "space_group": "Cmc2_1", "property": "point defect", "of": {"defect": "V on Mg's site"}, "method": {"name": "HSE06 supercell at one k-point, with the atoms held where r²SCAN left them after a search in PBEsol, and corrected for its size", "program": "VASP 6.6.1, with our DFT code for the band gap and the permittivities, and pydefect 0.10.1 for the correction", "known_error": "Twelve levels of V to Ni in five semiconductors, none an oxide or halide, lay 0.2 eV too near the valence band on average and up to 0.75."}, "notes": ["Charges from +3 to +1 were calculated, in a supercell of 72 atoms whose images lie 9.8 Å apart. There, at one mean-value k-point, away from Γ, VASP relaxed 14 defect structures with PBEsol, and then, with r²SCAN, the best at each charge that the defect held. A relaxation stops, often at its first step in the second functional, once it is predicted to gain under 4 meV more in the first or 8 meV in the second, and that gain is counted. One that runs out of steps may have up to 50 meV left. The size correction (after Kumagai and Oba) uses a static permittivity of 6.1 to 7.3 by axis.", "Where V has a partly filled d or f shell, its levels are less sure, since its structures and spins come from semilocal functionals, and a hybrid too can misplace such a shell.", "Only the nearest neighbours are listed, so longer bonds may be left out.", "The remaining notes are on the crystal's structure and ground state.", "The gap in r²SCAN is typically 20 to 30% too narrow, by our tests."], "caution": "Some of these results are doubtful; see the notes after them.", "values": {"host_band_gap_eV": 4.3, "stable_charges": [3, 2, 1, 0], "further_charges_may_be_stable": true, "transition_levels": [{"charges": "+3/+2", "above_valence_band_eV": 0.47, "below_conduction_band_eV": 3.83}, {"charges": "+2/+1", "above_valence_band_eV": 1.71, "below_conduction_band_eV": 2.59}, {"charges": "+1/0", "above_valence_band_eV": null, "below_conduction_band_eV": null}]}, "structure": {"cell": {"a": 9.781, "b": 5.645, "c": 5.131}, "sites": [["Mg", "8b", 0.1663, 0.168, 0], ["Zn", "4a", 0, 0.3324, 0.4979], ["O", "4a", 0, 0.3329, 0.8865], ["O", "8b", 0.1677, 0.1648, 0.3856]], "relaxed_in": "r²SCAN", "starting_structure": "a calculated one from the Alexandria database"}, "ground_state": {"method": "r²SCAN", "program": "our DFT code", "energy_above_hull_meV_per_atom": 72, "magnetic_order": "none"}, "notes_on_the_results": {"notes": ["VASP then ran HSE06 on three of the defect's structures and on the perfect cell, with the atoms held. Those are the states that were stable in r²SCAN or might become so, with any other spin that lay lowest in PBEsol but that neither of the two could hold, and the hybrid hasn't tested any other charge. The valence-band top is the perfect cell's highest level, moved by r²SCAN's step from its k-point to the true top, and the gap of 4.3 eV is HSE06's by our DFT code.", "As the Fermi level rises through the gap, the defect's charge goes from +3 to +2, then +1, then 0. (+3/+2) lies 0.47 eV above the valence-band top and 3.83 eV below the conduction-band bottom. (+2/+1) lies 1.71 eV above the valence-band top and 2.59 eV below the conduction-band bottom. (+1/0) isn't settled: at a charge of 0, a further electron may well be held like the one before it, but this method can't show by how much. It isn't known whether the defect can turn negative.", "Counting from the valence-band top, the study from r²SCAN's energies, in the same gap, has (+3/+2) at 1.03 eV; (+2/+1) at 1.99 eV; (+1/0) not settled.", "At a charge of +3, it has 4 O at 1.74 Å, where Mg had 4 O at 1.97 Å. At a charge of +2, with one unpaired electron and 98% of the atoms' spin on one V, it has 4 O at 1.81 to 1.84 Å, where Mg had 4 O at 1.97 Å. At a charge of +1, with two unpaired electrons and 98% of the atoms' spin on one V, it has 4 O at 1.92 to 1.95 Å, where Mg had 4 O at 1.97 Å.", "HSE06 often makes so wide a gap too narrow, by a few tenths of an eV or, in the widest, by over 2 eV, so levels may lie further from one edge or both than is given, and one just inside the true gap may be missed.", "The remaining notes are on the crystal's structure and ground state.", "Another structure of this formula, one from the Materials Project in space group P-3m1, lies 38 meV per atom below the crystal."]}, "run_times": {"this_property": ["Our DFT code, r²SCAN single point (12 atoms, 72 k-points): 8 s on 4 vCPUs (AMD EPYC).", "Our DFT code, HSE06 single point (12 atoms, 36 k-points): 18 s on 16 vCPUs (AMD EPYC).", "Our DFT code, r²SCAN single point with band energies (12 atoms, 150 k-points, bands at 4 k-points): 12 s on 4 vCPUs (AMD EPYC).", "Our DFT code, r²SCAN DFPT Γ-point phonons, permittivity and Born charges with their ground state (12 atoms, 72 k-points, further k-points of its own for the field's response): 24 s on 16 vCPUs (AMD EPYC).", "pydefect, finite-size charge corrections, 20 runs: 2 to 3 s each on 4 vCPUs (AMD EPYC), summing to 44 s.", "Its runs, timed or not, include those on the perfect crystal, and the semilocal search for the defect's structures."]}}